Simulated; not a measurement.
{"formula": "Ca2Mg(PO4)2·2H2O", "space_group": "P-1", "property": "self-trapping of a carrier as a small polaron", "of": {"carrier": "electron"}, "method": {"name": "r²SCAN supercell at one k-point, searched from several distortions in PBEsol, with the carrier's self-interaction avoided by taking its energy from an orbital of the distorted, neutral cell and its forces from a run with a twentieth of it, and corrected for the cell's size", "program": "VASP 6.6.1, with our DFT code for the permittivities, and pydefect 0.10.1 for the correction", "known_error": "In 34 cases in oxides and halides, of which only three were free holes, it agreed with measurement on whether a carrier traps itself."}, "notes": ["A starting distortion around a single atom was calculated for Ca, and for no other element.", "Only a few of the crystal's bonds and sites were distorted, so a trap elsewhere isn't ruled out.", "The remaining notes are on the crystal's structure and ground state.", "The gap in r²SCAN is typically 20 to 30% too narrow, by our tests."], "structure": {"cell": {"a": 5.438, "b": 5.718, "c": 6.779, "alpha": 107.44, "beta": 97.22, "gamma": 108.65}, "sites": [["Ca", "2i", 0.3479, 0.6987, 0.2391], ["Mg", "1a", 0, 0, 0], ["H", "2i", 0.0803, 0.1698, 0.6831], ["H", "2i", 0.1457, 0.1231, 0.3974], ["P", "2i", 0.3359, 0.6658, 0.7559], ["O", "2i", 0.0686, 0.9497, 0.2779], ["O", "2i", 0.1063, 0.666, 0.8719], ["O", "2i", 0.2799, 0.3769, 0.6144], ["O", "2i", 0.3655, 0.8425, 0.6244], ["O", "2i", 0.4038, 0.2543, 0.0713]], "relaxed_in": "r²SCAN", "starting_structure": "a measured one from the Crystallography Open Database"}, "values": {"trapping_energy_eV": 0.0}, "ground_state": {"method": "r²SCAN", "program": "our DFT code", "energy_above_hull_meV_per_atom": 0, "magnetic_order": "none"}, "notes_on_the_results": {"notes": ["The supercell has 95 atoms, and its images lie 10.1 Å apart. In that cell, at one mean-value k-point, away from Γ, VASP relaxed two starting distortions with PBEsol, and then with r²SCAN the lowest that stayed localised and the likeliest that didn't. In r²SCAN, at that k-point, the undistorted cell's lowest empty orbital is 56% on O, 31% on Ca and 6% on H, counting only what lies within spheres about the atoms, which would miss much of it if it is s-like.", "No self-trapped electron was found. Held on a single Ca (one with 8 O neighbours), it costs 0.21 eV more than a free electron at the conduction-band bottom, and is on the verge of spreading out. So the trapping energy is given as 0. A large polaron, wider than the cell, isn't ruled out."]}, "run_times": {"this_property": ["Our DFT code, r²SCAN single point (19 atoms, 60 k-points): 15 s on 4 vCPUs (Intel Xeon).", "Our DFT code, r²SCAN DFPT Γ-point phonons, permittivity and Born charges with their ground state (19 atoms, 60 k-points, further k-points of its own for the field's response): 32 s on 16 vCPUs (AMD EPYC).", "pydefect, finite-size charge corrections, 4 runs: 2 to 3 s each on 4 vCPUs (Intel Xeon), summing to 10 s."]}}